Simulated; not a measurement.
{"material": "amorphous Sr₀.₉Mg₀.₁O₁ on GaN", "family": "amorphous insulators on GaN and silicon carbide", "design": {"channel": "GaN", "host": "Sr", "guest": "Mg", "share": 0.1, "nitrogen": 0}, "what": "one periodic stack of partly crystallised Sr₀.₉Mg₀.₁O₁ and GaN(0001), with two interfaces", "formula": "Ga120Mg5Sr49H18N120O63", "method": "Quenched from the melt with the learned potential PET-MAD, and partly relaxed in r²SCAN with the channel's inner planes held. The barriers use this stack's line-up, HSE06 edges for the channel, and dielectric-dependent PBE0 edges for the vibrating glass. The channel is two mirrored halves, whose backs are capped with hydrogen and face each other across a gap.", "check_against_measurements": {"summary": "Barriers for holes were compared with 18 photoemission values from three groups, mostly of simple oxides on GaN. A change of insulator within one group's values was 0.63 eV off, against 1.03 eV for predicting no change, but among the metal oxides alone it was hardly better than predicting no change. Barriers for electrons failed the same check (1.6 eV off, no better than no change), and oxynitrides, the interface's own dipole and the other properties are unchecked.", "properties": {"barrier for holes": {"bar": "missed, with an error in a change of 0.63 eV, where 0.5 was allowed and predicting no change gives 1.03", "least_change_taken_as_resolved": "0.65 eV"}}, "failed": {"barrier for electrons": "an error in a change of 1.63 eV, against a bar of 0.50 and 1.60 for predicting no change"}}, "known_limit": "Against 12 measured cases on GaN and SiC, ten of this method's conduction edges were within about 0.8 eV, as often high as low. MgO's was about 3 eV too low, and that of an oxide of Al and Ti 1.5 eV too high. So a change in the barrier for electrons between insulators was no better than predicting none.", "caveats": ["By our own rule, a cell is partly crystallised if its cations' strongest Bragg peak is over half a perfect crystal's. Glassy ones have 0.15 to 0.4 of it, and some lie between.", "The hybrid's gaps of these glasses can miss those of real films by about 2 eV either way. Silica's is 9.9 eV against a measured 8.9 (Afanas'ev and Stesmans, 2000), and MgO's barriers on GaN are 2.3 eV for holes and 0.1 for electrons, against a measured 1.2 and 2.8 (Supardan and colleagues, 2019)."], "quench_ps": 13.8, "partly_crystallised": true, "strongest_bragg_peak_of_the_cations": 0.649, "barriers_ev": {"electrons": 0.759, "holes": 0.4}, "r2scan_gap_at_one_k_point_ev": 1.649, "largest_force_left_ev_angstrom": 0.259, "structure_from_learned_potential": {"lattice_angstrom": [[9.567, 5.524, 0.0], [-9.567, 5.524, 0.0], [0.0, 0.0, 52.185]], "sites_fractional": [["Ga", 0.0145, 0.4915, 0.5383], ["Ga", 0.1696, 0.8262, 0.5394], ["Ga", 0.0064, 0.9992, 0.5383], ["Ga", 0.1628, 0.3488, 0.5354], ["Ga", 0.3321, 0.6673, 0.5306], ["Ga", 0.3301, 0.1843, 0.5357], ["Ga", 0.4855, 0.4754, 0.5385], ["Ga", 0.6497, 0.8184, 0.539], ["Ga", 0.4956, 0.0096, 0.5386], ["Ga", 0.674, 0.3344, 0.5401], ["Ga", 0.8337, 0.6672, 0.5421], ["Ga", 0.8355, 0.1549, 0.5381], ["N", 0.1645, 0.662, 0.5235], ["N", 0.3254, 0.006, 0.5265], ["N", 0.1604, 0.1751, 0.5246], ["N", 0.3374, 0.5027, 0.5243], ["N", 0.4952, 0.8393, 0.525], ["N", 0.5101, 0.3301, 0.5238], ["N", 0.6571, 0.6519, 0.5279], ["N", 0.8273, 0.983, 0.5265], ["N", 0.6712, 0.1659, 0.5266], ["N", 0.8449, 0.5028, 0.5288], ["N", 0.002, 0.829, 0.5267], ["N", 0.9889, 0.3221, 0.5228], ["Ga", 0.1642, 0.6663, 0.4866], ["Ga", 0.332, 0.0004, 0.4886], ["Ga", 0.1649, 0.1666, 0.4874], ["Ga", 0.3345, 0.4989, 0.4865], ["Ga", 0.5019, 0.8364, 0.4873], ["Ga", 0.5023, 0.3332, 0.4872], ["Ga", 0.6663, 0.6644, 0.4894], ["Ga", 0.833, 0.9979, 0.4887], ["Ga", 0.668, 0.1676, 0.4888], ["Ga", 0.8349, 0.5007, 0.4897], ["Ga", 0.9998, 0.832, 0.489], ["Ga", 0.9977, 0.3318, 0.4867], ["N", 0.0, 0.5, 0.4756], ["N", 0.1667, 0.8333, 0.4756], ["N", 0.0, 0.0, 0.4756], ["N", 0.1667, 0.3333, 0.4756], ["N", 0.3333, 0.6667, 0.4756], ["N", 0.3333, 0.1667, 0.4756], ["N", 0.5, 0.5, 0.4756], ["N", 0.6667, 0.8333, 0.4756], ["N", 0.5, 0.0, 0.4756], ["N", 0.6667, 0.3333, 0.4756], ["N", 0.8333, 0.6667, 0.4756], ["N", 0.8333, 0.1667, 0.4756], ["Ga", 0.0, 0.5, 0.4381], ["Ga", 0.1667, 0.8333, 0.4381], ["Ga", 0.0, 0.0, 0.4381], ["Ga", 0.1667, 0.3333, 0.4381], ["Ga", 0.3333, 0.6667, 0.4381], ["Ga", 0.3333, 0.1667, 0.4381], ["Ga", 0.5, 0.5, 0.4381], ["Ga", 0.6667, 0.8333, 0.4381], ["Ga", 0.5, 0.0, 0.4381], ["Ga", 0.6667, 0.3333, 0.4381], ["Ga", 0.8333, 0.6667, 0.4381], ["Ga", 0.8333, 0.1667, 0.4381], ["N", 0.1667, 0.6667, 0.4259], ["N", 0.3333, 1.0, 0.4259], ["N", 0.1667, 0.1667, 0.4259], ["N", 0.3333, 0.5, 0.4259], ["N", 0.5, 0.8333, 0.4259], ["N", 0.5, 0.3333, 0.4259], ["N", 0.6667, 0.6667, 0.4259], ["N", 0.8333, 1.0, 0.4259], ["N", 0.6667, 0.1667, 0.4259], ["N", 0.8333, 0.5, 0.4259], ["N", 0.0, 0.8333, 0.4259], ["N", 1.0, 0.3333, 0.4259], ["Ga", 0.1667, 0.6667, 0.3884], ["Ga", 0.3333, 1.0, 0.3884], ["Ga", 0.1667, 0.1667, 0.3884], ["Ga", 0.3333, 0.5, 0.3884], ["Ga", 0.5, 0.8333, 0.3884], ["Ga", 0.5, 0.3333, 0.3884], ["Ga", 0.6667, 0.6667, 0.3884], ["Ga", 0.8333, 1.0, 0.3884], ["Ga", 0.6667, 0.1667, 0.3884], ["Ga", 0.8333, 0.5, 0.3884], ["Ga", 0.0, 0.8333, 0.3884], ["Ga", 1.0, 0.3333, 0.3884], ["N", 0.0, 0.5, 0.3761], ["N", 0.1667, 0.8333, 0.3761], ["N", 0.0, 0.0, 0.3761], ["N", 0.1667, 0.3333, 0.3761], ["N", 0.3333, 0.6667, 0.3761], ["N", 0.3333, 0.1667, 0.3761], ["N", 0.5, 0.5, 0.3761], ["N", 0.6667, 0.8333, 0.3761], ["N", 0.5, 0.0, 0.3761], ["N", 0.6667, 0.3333, 0.3761], ["N", 0.8333, 0.6667, 0.3761], ["N", 0.8333, 0.1667, 0.3761], ["Ga", 0.0, 0.5, 0.3386], ["Ga", 0.1667, 0.8333, 0.3386], ["Ga", 0.0, 0.0, 0.3386], ["Ga", 0.1667, 0.3333, 0.3386], ["Ga", 0.3333, 0.6667, 0.3386], ["Ga", 0.3333, 0.1667, 0.3386], ["Ga", 0.5, 0.5, 0.3386], ["Ga", 0.6667, 0.8333, 0.3386], ["Ga", 0.5, 0.0, 0.3386], ["Ga", 0.6667, 0.3333, 0.3386], ["Ga", 0.8333, 0.6667, 0.3386], ["Ga", 0.8333, 0.1667, 0.3386], ["N", 0.1667, 0.6667, 0.3263], ["N", 0.3333, 1.0, 0.3263], ["N", 0.1667, 0.1667, 0.3263], ["N", 0.3333, 0.5, 0.3263], ["N", 0.5, 0.8333, 0.3263], ["N", 0.5, 0.3333, 0.3263], ["N", 0.6667, 0.6667, 0.3263], ["N", 0.8333, 1.0, 0.3263], ["N", 0.6667, 0.1667, 0.3263], ["N", 0.8333, 0.5, 0.3263], ["N", 0.0, 0.8333, 0.3263], ["N", 1.0, 0.3333, 0.3263], ["H", 0.3333, 1.0, 0.3068], ["H", 0.1667, 0.1667, 0.3068], ["H", 0.3333, 0.5, 0.3068], ["H", 0.5, 0.8333, 0.3068], ["H", 0.6667, 0.6667, 0.3068], ["H", 0.6667, 0.1667, 0.3068], ["H", 0.8333, 0.5, 0.3068], ["H", 0.0, 0.8333, 0.3068], ["H", 1.0, 0.3333, 0.3068], ["Ga", 0.0181, 0.5122, 0.9979], ["Ga", 0.1669, 0.8517, 0.9981], ["Ga", 0.003, 0.0027, 0.008], ["Ga", 0.1632, 0.3257, 0.9981], ["Ga", 0.335, 0.6702, 0.007], ["Ga", 0.3491, 0.178, 0.9974], ["Ga", 0.5042, 0.5192, 0.9984], ["Ga", 0.6817, 0.8392, 0.9977], ["Ga", 0.4964, 0.9924, 0.9989], ["Ga", 0.6694, 0.3367, 0.0064], ["Ga", 0.8278, 0.6599, 0.9979], ["Ga", 0.8356, 0.1847, 0.9986], ["N", 0.1739, 0.6854, 0.0128], ["N", 0.3385, 0.008, 0.0117], ["N", 0.177, 0.1678, 0.0125], ["N", 0.3274, 0.4968, 0.0123], ["N", 0.5106, 0.8334, 0.0124], ["N", 0.5069, 0.3498, 0.0123], ["N", 0.6727, 0.6732, 0.0126], ["N", 0.839, 0.0151, 0.0121], ["N", 0.6601, 0.1634, 0.0128], ["N", 0.8435, 0.5014, 0.0118], ["N", 0.9925, 0.8285, 0.0129], ["N", 0.0069, 0.3414, 0.0119], ["Ga", 0.1656, 0.6689, 0.0502], ["Ga", 0.3338, 0.001, 0.0489], ["Ga", 0.1706, 0.1693, 0.0502], ["Ga", 0.3326, 0.4975, 0.0501], ["Ga", 0.5035, 0.8352, 0.0501], ["Ga", 0.4991, 0.3353, 0.0499], ["Ga", 0.6676, 0.6675, 0.0493], ["Ga", 0.8315, 0.0017, 0.05], ["Ga", 0.6657, 0.1645, 0.0503], ["Ga", 0.8367, 0.5021, 0.0498], ["Ga", 0.999, 0.8301, 0.0503], ["Ga", 0.0012, 0.3346, 0.049], ["N", 0.0, 0.5, 0.062], ["N", 0.1667, 0.8333, 0.062], ["N", 0.0, 0.0, 0.062], ["N", 0.1667, 0.3333, 0.062], ["N", 0.3333, 0.6667, 0.062], ["N", 0.3333, 0.1667, 0.062], ["N", 0.5, 0.5, 0.062], ["N", 0.6667, 0.8333, 0.062], ["N", 0.5, 0.0, 0.062], ["N", 0.6667, 0.3333, 0.062], ["N", 0.8333, 0.6667, 0.062], ["N", 0.8333, 0.1667, 0.062], ["Ga", 0.0, 0.5, 0.0995], ["Ga", 0.1667, 0.8333, 0.0995], ["Ga", 0.0, 0.0, 0.0995], ["Ga", 0.1667, 0.3333, 0.0995], ["Ga", 0.3333, 0.6667, 0.0995], ["Ga", 0.3333, 0.1667, 0.0995], ["Ga", 0.5, 0.5, 0.0995], ["Ga", 0.6667, 0.8333, 0.0995], ["Ga", 0.5, 0.0, 0.0995], ["Ga", 0.6667, 0.3333, 0.0995], ["Ga", 0.8333, 0.6667, 0.0995], ["Ga", 0.8333, 0.1667, 0.0995], ["N", 0.1667, 0.6667, 0.1118], ["N", 0.3333, 1.0, 0.1118], ["N", 0.1667, 0.1667, 0.1118], ["N", 0.3333, 0.5, 0.1118], ["N", 0.5, 0.8333, 0.1118], ["N", 0.5, 0.3333, 0.1118], ["N", 0.6667, 0.6667, 0.1118], ["N", 0.8333, 1.0, 0.1118], ["N", 0.6667, 0.1667, 0.1118], ["N", 0.8333, 0.5, 0.1118], ["N", 0.0, 0.8333, 0.1118], ["N", 1.0, 0.3333, 0.1118], ["Ga", 0.1667, 0.6667, 0.1493], ["Ga", 0.3333, 1.0, 0.1493], ["Ga", 0.1667, 0.1667, 0.1493], ["Ga", 0.3333, 0.5, 0.1493], ["Ga", 0.5, 0.8333, 0.1493], ["Ga", 0.5, 0.3333, 0.1493], ["Ga", 0.6667, 0.6667, 0.1493], ["Ga", 0.8333, 1.0, 0.1493], ["Ga", 0.6667, 0.1667, 0.1493], ["Ga", 0.8333, 0.5, 0.1493], ["Ga", 0.0, 0.8333, 0.1493], ["Ga", 1.0, 0.3333, 0.1493], ["N", 0.0, 0.5, 0.1616], ["N", 0.1667, 0.8333, 0.1616], ["N", 0.0, 0.0, 0.1616], ["N", 0.1667, 0.3333, 0.1616], ["N", 0.3333, 0.6667, 0.1616], ["N", 0.3333, 0.1667, 0.1616], ["N", 0.5, 0.5, 0.1616], ["N", 0.6667, 0.8333, 0.1616], ["N", 0.5, 0.0, 0.1616], ["N", 0.6667, 0.3333, 0.1616], ["N", 0.8333, 0.6667, 0.1616], ["N", 0.8333, 0.1667, 0.1616], ["Ga", 0.0, 0.5, 0.1991], ["Ga", 0.1667, 0.8333, 0.1991], ["Ga", 0.0, 0.0, 0.1991], ["Ga", 0.1667, 0.3333, 0.1991], ["Ga", 0.3333, 0.6667, 0.1991], ["Ga", 0.3333, 0.1667, 0.1991], ["Ga", 0.5, 0.5, 0.1991], ["Ga", 0.6667, 0.8333, 0.1991], ["Ga", 0.5, 0.0, 0.1991], ["Ga", 0.6667, 0.3333, 0.1991], ["Ga", 0.8333, 0.6667, 0.1991], ["Ga", 0.8333, 0.1667, 0.1991], ["N", 0.1667, 0.6667, 0.2113], ["N", 0.3333, 1.0, 0.2113], ["N", 0.1667, 0.1667, 0.2113], ["N", 0.3333, 0.5, 0.2113], ["N", 0.5, 0.8333, 0.2113], ["N", 0.5, 0.3333, 0.2113], ["N", 0.6667, 0.6667, 0.2113], ["N", 0.8333, 1.0, 0.2113], ["N", 0.6667, 0.1667, 0.2113], ["N", 0.8333, 0.5, 0.2113], ["N", 0.0, 0.8333, 0.2113], ["N", 1.0, 0.3333, 0.2113], ["H", 0.3333, 1.0, 0.2309], ["H", 0.1667, 0.1667, 0.2309], ["H", 0.3333, 0.5, 0.2309], ["H", 0.5, 0.8333, 0.2309], ["H", 0.6667, 0.6667, 0.2309], ["H", 0.6667, 0.1667, 0.2309], ["H", 0.8333, 0.5, 0.2309], ["H", 0.0, 0.8333, 0.2309], ["H", 1.0, 0.3333, 0.2309], ["Sr", 0.4769, 0.1424, 0.7755], ["O", 0.5134, 0.7079, 0.6848], ["Sr", 0.6856, 0.0225, 0.9402], ["O", 0.5342, 0.0027, 0.6282], ["Sr", 0.1058, 0.2441, 0.5896], ["Sr", 0.4713, 0.8249, 0.7709], ["O", 0.0125, 0.0586, 0.8486], ["O", 0.1427, 0.2712, 0.9646], ["Sr", 0.0915, 0.4814, 0.742], ["O", 0.8713, 0.147, 0.5726], ["O", 0.8969, 0.4778, 0.9095], ["O", 0.1353, 0.2905, 0.8007], ["Sr", 0.6403, 0.9108, 0.6579], ["O", 0.8618, 0.998, 0.6347], ["Mg", 0.5349, 0.5489, 0.8319], ["O", 0.8784, 0.8037, 0.9176], ["O", 0.5247, 0.3466, 0.6317], ["O", 0.671, 0.3526, 0.6957], ["O", 0.5889, 0.145, 0.9141], ["Sr", 0.3689, 0.3824, 0.94], ["O", 0.7006, 0.2354, 0.753], ["O", 0.6841, 0.701, 0.8517], ["O", 0.8409, 0.6862, 0.6871], ["Sr", 0.0203, 0.2016, 0.6996], ["Sr", 0.0218, 0.3609, 0.9382], ["O", 0.0209, 0.3718, 0.8571], ["O", 0.3598, 0.9447, 0.7477], ["Sr", 0.2835, 0.2531, 0.6455], ["O", 0.0107, 0.7189, 0.8541], ["Sr", 0.8226, 0.9341, 0.8832], ["Sr", 0.588, 0.5234, 0.6869], ["O", 0.4691, 0.9336, 0.9656], ["Sr", 0.7021, 0.1651, 0.5955], ["O", 0.6569, 0.9281, 0.736], ["Sr", 0.8109, 0.6207, 0.8847], ["Sr", 0.4324, 0.4898, 0.7605], ["Sr", 0.7518, 0.459, 0.7367], ["Sr", 0.3562, 0.0187, 0.9387], ["O", 0.9676, 0.2181, 0.7431], ["O", 0.752, 0.8676, 0.965], ["O", 0.8363, 0.3354, 0.6305], ["O", 0.41, 0.0004, 0.6868], ["O", 0.2188, 0.0307, 0.6284], ["Sr", 0.1467, 0.8195, 0.7727], ["Sr", 0.5864, 0.8519, 0.8285], ["Mg", 0.5547, 0.7363, 0.7214], ["O", 0.7055, 0.0199, 0.7944], ["O", 0.2538, 0.7961, 0.9145], ["Mg", 0.6939, 0.6875, 0.9414], ["O", 0.3619, 0.6443, 0.7393], ["O", 0.3569, 0.3228, 0.564], ["O", 0.5965, 0.7961, 0.5727], ["O", 0.9863, 0.9, 0.7812], ["O", 0.6307, 0.6087, 0.7327], ["O", 0.1392, 0.9079, 0.9661], ["Sr", 0.1362, 0.2771, 0.8787], ["Sr", 0.0181, 0.6982, 0.9385], ["Sr", 0.6095, 0.2146, 0.6563], ["Sr", 0.0677, 0.8451, 0.5976], ["Sr", 0.2403, 0.5188, 0.821], ["O", 0.4853, 0.0292, 0.5729], ["Sr", 0.7432, 0.5094, 0.6093], ["O", 0.321, 0.0405, 0.8117], ["O", 0.1245, 0.4505, 0.5646], ["Sr", 0.8002, 0.2506, 0.8838], ["O", 0.5688, 0.8085, 0.9129], ["O", 0.4928, 0.5807, 0.9661], ["Sr", 0.8158, 0.9098, 0.591], ["O", 0.0925, 0.5614, 0.9657], ["O", 0.9786, 0.6768, 0.6334], ["Sr", 0.1238, 0.6013, 0.8815], ["Sr", 0.4785, 0.9248, 0.8869], ["O", 0.0528, 0.0211, 0.5727], ["Sr", 0.3588, 0.695, 0.9418], ["Mg", 0.7744, 0.1025, 0.7593], ["Sr", 0.9115, 0.5188, 0.6738], ["O", 0.6981, 0.0325, 0.8603], ["O", 0.4168, 0.2229, 0.9644], ["Sr", 0.6847, 0.3709, 0.9382], ["O", 0.0009, 0.6439, 0.7414], ["O", 0.6642, 0.3407, 0.5752], ["Sr", 0.985, 0.0045, 0.9455], ["O", 0.2493, 0.4732, 0.9114], ["O", 0.9296, 0.1407, 0.9115], ["Sr", 0.9062, 0.1765, 0.8235], ["O", 0.5987, 0.5155, 0.9164], ["Sr", 0.4712, 0.5988, 0.8859], ["O", 0.3568, 0.2478, 0.7553], ["O", 0.067, 0.009, 0.7043], ["Sr", 0.9199, 0.8338, 0.8254], ["O", 0.8365, 0.6963, 0.577], ["O", 0.191, 0.7748, 0.5722], ["Sr", 0.2794, 0.7825, 0.713], ["Sr", 0.1029, 0.1373, 0.7656], ["Sr", 0.2414, 0.8325, 0.8342], ["Sr", 0.2808, 0.5327, 0.6683], ["Sr", 0.2417, 0.1883, 0.826], ["O", 0.1061, 0.5196, 0.6963], ["Sr", 0.3197, 0.1426, 0.7116], ["O", 0.3727, 0.411, 0.8506], ["O", 0.2872, 0.6759, 0.6319], ["Sr", 0.4108, 0.8082, 0.593], ["Sr", 0.9761, 0.8806, 0.6606], ["Sr", 0.4206, 0.1842, 0.5943], ["Sr", 0.633, 0.1095, 0.7124], ["Mg", 0.9069, 0.2042, 0.6434], ["O", 0.3648, 0.7275, 0.8567], ["O", 0.4895, 0.617, 0.8023], ["O", 0.3107, 0.3325, 0.6874], ["O", 0.8005, 0.1449, 0.6764], ["Sr", 0.0738, 0.5233, 0.6123], ["O", 0.1089, 0.3237, 0.6345], ["O", 0.2495, 0.7114, 0.798], ["Sr", 0.3037, 0.8891, 0.647], ["O", 0.7944, 0.6079, 0.9644], ["O", 0.814, 0.2323, 0.9662], ["Sr", 0.891, 0.8021, 0.7287]]}, "structure_after_r2scan": {"lattice_angstrom": [[9.567, 5.524, 0.0], [-9.567, 5.524, 0.0], [0.0, 0.0, 52.185]], "sites_fractional": [["Ga", 0.0137, 0.4909, 0.5381], ["Ga", 0.1695, 0.8243, 0.5385], ["Ga", 0.0062, 0.9978, 0.538], ["Ga", 0.1621, 0.3473, 0.5352], ["Ga", 0.33, 0.6652, 0.5316], ["Ga", 0.3299, 0.1828, 0.5357], ["Ga", 0.4851, 0.475, 0.5385], ["Ga", 0.6483, 0.8173, 0.5383], ["Ga", 0.4947, 0.0071, 0.5386], ["Ga", 0.672, 0.3322, 0.5404], ["Ga", 0.8314, 0.6644, 0.5418], ["Ga", 0.8351, 0.1546, 0.5381], ["N", 0.1636, 0.6598, 0.523], ["N", 0.3254, 0.0053, 0.5263], ["N", 0.1602, 0.174, 0.5246], ["N", 0.3368, 0.5014, 0.5244], ["N", 0.4931, 0.837, 0.5248], ["N", 0.5092, 0.3294, 0.5238], ["N", 0.6567, 0.6513, 0.5275], ["N", 0.8272, 0.9825, 0.5264], ["N", 0.6703, 0.1647, 0.5266], ["N", 0.8427, 0.5004, 0.5287], ["N", 0.001, 0.8271, 0.5266], ["N", 0.9886, 0.3214, 0.5227], ["Ga", 0.1646, 0.666, 0.4865], ["Ga", 0.3321, 0.0006, 0.4886], ["Ga", 0.165, 0.1668, 0.4875], ["Ga", 0.3346, 0.4993, 0.4867], ["Ga", 0.501, 0.8359, 0.4874], ["Ga", 0.5024, 0.3333, 0.4874], ["Ga", 0.666, 0.6641, 0.4893], ["Ga", 0.8329, 0.9978, 0.4888], ["Ga", 0.6679, 0.1675, 0.489], ["Ga", 0.8347, 0.5004, 0.4898], ["Ga", 0.9996, 0.8317, 0.489], ["Ga", 0.9976, 0.3318, 0.4867], ["N", 0.0, 0.5, 0.4756], ["N", 0.1667, 0.8333, 0.4756], ["N", 0.0, 0.0, 0.4756], ["N", 0.1667, 0.3333, 0.4756], ["N", 0.3333, 0.6667, 0.4756], ["N", 0.3333, 0.1667, 0.4756], ["N", 0.5, 0.5, 0.4756], ["N", 0.6667, 0.8333, 0.4756], ["N", 0.5, 0.0, 0.4756], ["N", 0.6667, 0.3333, 0.4756], ["N", 0.8333, 0.6667, 0.4756], ["N", 0.8333, 0.1667, 0.4756], ["Ga", 0.0, 0.5, 0.4381], ["Ga", 0.1667, 0.8333, 0.4381], ["Ga", 0.0, 0.0, 0.4381], ["Ga", 0.1667, 0.3333, 0.4381], ["Ga", 0.3333, 0.6667, 0.4381], ["Ga", 0.3333, 0.1667, 0.4381], ["Ga", 0.5, 0.5, 0.4381], ["Ga", 0.6667, 0.8333, 0.4381], ["Ga", 0.5, 0.0, 0.4381], ["Ga", 0.6667, 0.3333, 0.4381], ["Ga", 0.8333, 0.6667, 0.4381], ["Ga", 0.8333, 0.1667, 0.4381], ["N", 0.1667, 0.6667, 0.4259], ["N", 0.3333, 1.0, 0.4259], ["N", 0.1667, 0.1667, 0.4259], ["N", 0.3333, 0.5, 0.4259], ["N", 0.5, 0.8333, 0.4259], ["N", 0.5, 0.3333, 0.4259], ["N", 0.6667, 0.6667, 0.4259], ["N", 0.8333, 1.0, 0.4259], ["N", 0.6667, 0.1667, 0.4259], ["N", 0.8333, 0.5, 0.4259], ["N", 0.0, 0.8333, 0.4259], ["N", 1.0, 0.3333, 0.4259], ["Ga", 0.1667, 0.6667, 0.3884], ["Ga", 0.3333, 1.0, 0.3884], ["Ga", 0.1667, 0.1667, 0.3884], ["Ga", 0.3333, 0.5, 0.3884], ["Ga", 0.5, 0.8333, 0.3884], ["Ga", 0.5, 0.3333, 0.3884], ["Ga", 0.6667, 0.6667, 0.3884], ["Ga", 0.8333, 1.0, 0.3884], ["Ga", 0.6667, 0.1667, 0.3884], ["Ga", 0.8333, 0.5, 0.3884], ["Ga", 0.0, 0.8333, 0.3884], ["Ga", 1.0, 0.3333, 0.3884], ["N", 0.0, 0.5, 0.3761], ["N", 0.1667, 0.8333, 0.3761], ["N", 0.0, 0.0, 0.3761], ["N", 0.1667, 0.3333, 0.3761], ["N", 0.3333, 0.6667, 0.3761], ["N", 0.3333, 0.1667, 0.3761], ["N", 0.5, 0.5, 0.3761], ["N", 0.6667, 0.8333, 0.3761], ["N", 0.5, 0.0, 0.3761], ["N", 0.6667, 0.3333, 0.3761], ["N", 0.8333, 0.6667, 0.3761], ["N", 0.8333, 0.1667, 0.3761], ["Ga", 0.0, 0.5, 0.3386], ["Ga", 0.1667, 0.8333, 0.3386], ["Ga", 0.0, 0.0, 0.3386], ["Ga", 0.1667, 0.3333, 0.3386], ["Ga", 0.3333, 0.6667, 0.3386], ["Ga", 0.3333, 0.1667, 0.3386], ["Ga", 0.5, 0.5, 0.3386], ["Ga", 0.6667, 0.8333, 0.3386], ["Ga", 0.5, 0.0, 0.3386], ["Ga", 0.6667, 0.3333, 0.3386], ["Ga", 0.8333, 0.6667, 0.3386], ["Ga", 0.8333, 0.1667, 0.3386], ["N", 0.1667, 0.6667, 0.3263], ["N", 0.3333, 1.0, 0.3263], ["N", 0.1667, 0.1667, 0.3263], ["N", 0.3333, 0.5, 0.3263], ["N", 0.5, 0.8333, 0.3263], ["N", 0.5, 0.3333, 0.3263], ["N", 0.6667, 0.6667, 0.3263], ["N", 0.8333, 1.0, 0.3263], ["N", 0.6667, 0.1667, 0.3263], ["N", 0.8333, 0.5, 0.3263], ["N", 0.0, 0.8333, 0.3263], ["N", 1.0, 0.3333, 0.3263], ["H", 0.3333, 1.0, 0.3068], ["H", 0.1667, 0.1667, 0.3068], ["H", 0.3333, 0.5, 0.3068], ["H", 0.5, 0.8333, 0.3068], ["H", 0.6667, 0.6667, 0.3068], ["H", 0.6667, 0.1667, 0.3068], ["H", 0.8333, 0.5, 0.3068], ["H", 0.0, 0.8333, 0.3068], ["H", 1.0, 0.3333, 0.3068], ["Ga", 0.0158, 0.5105, 0.9978], ["Ga", 0.1642, 0.8487, 0.9978], ["Ga", 0.0028, 0.0012, 0.0071], ["Ga", 0.1594, 0.3229, 0.998], ["Ga", 0.3343, 0.6689, 0.006], ["Ga", 0.3471, 0.1763, 0.9973], ["Ga", 0.5022, 0.5171, 0.9982], ["Ga", 0.679, 0.837, 0.9976], ["Ga", 0.4932, 0.9897, 0.9987], ["Ga", 0.6687, 0.335, 0.0058], ["Ga", 0.8249, 0.6568, 0.9981], ["Ga", 0.8321, 0.1819, 0.9982], ["N", 0.173, 0.6833, 0.0125], ["N", 0.3357, 0.0058, 0.0116], ["N", 0.1756, 0.1667, 0.0125], ["N", 0.3254, 0.495, 0.0121], ["N", 0.5089, 0.8321, 0.0124], ["N", 0.5059, 0.3479, 0.012], ["N", 0.6703, 0.6713, 0.0126], ["N", 0.8382, 0.0131, 0.0117], ["N", 0.6576, 0.1612, 0.0127], ["N", 0.8421, 0.4997, 0.012], ["N", 0.9906, 0.8266, 0.0128], ["N", 0.0035, 0.339, 0.0118], ["Ga", 0.1658, 0.6689, 0.0498], ["Ga", 0.3335, 0.0009, 0.0488], ["Ga", 0.1702, 0.1689, 0.05], ["Ga", 0.3322, 0.4975, 0.0497], ["Ga", 0.5031, 0.8348, 0.0499], ["Ga", 0.4991, 0.3353, 0.0496], ["Ga", 0.6673, 0.6674, 0.0493], ["Ga", 0.8317, 0.0017, 0.0496], ["Ga", 0.6653, 0.1643, 0.05], ["Ga", 0.8364, 0.5017, 0.0497], ["Ga", 0.9986, 0.8301, 0.0501], ["Ga", 0.0006, 0.3343, 0.0489], ["N", 0.0, 0.5, 0.062], ["N", 0.1667, 0.8333, 0.062], ["N", 0.0, 0.0, 0.062], ["N", 0.1667, 0.3333, 0.062], ["N", 0.3333, 0.6667, 0.062], ["N", 0.3333, 0.1667, 0.062], ["N", 0.5, 0.5, 0.062], ["N", 0.6667, 0.8333, 0.062], ["N", 0.5, 0.0, 0.062], ["N", 0.6667, 0.3333, 0.062], ["N", 0.8333, 0.6667, 0.062], ["N", 0.8333, 0.1667, 0.062], ["Ga", 0.0, 0.5, 0.0995], ["Ga", 0.1667, 0.8333, 0.0995], ["Ga", 0.0, 0.0, 0.0995], ["Ga", 0.1667, 0.3333, 0.0995], ["Ga", 0.3333, 0.6667, 0.0995], ["Ga", 0.3333, 0.1667, 0.0995], ["Ga", 0.5, 0.5, 0.0995], ["Ga", 0.6667, 0.8333, 0.0995], ["Ga", 0.5, 0.0, 0.0995], ["Ga", 0.6667, 0.3333, 0.0995], ["Ga", 0.8333, 0.6667, 0.0995], ["Ga", 0.8333, 0.1667, 0.0995], ["N", 0.1667, 0.6667, 0.1118], ["N", 0.3333, 1.0, 0.1118], ["N", 0.1667, 0.1667, 0.1118], ["N", 0.3333, 0.5, 0.1118], ["N", 0.5, 0.8333, 0.1118], ["N", 0.5, 0.3333, 0.1118], ["N", 0.6667, 0.6667, 0.1118], ["N", 0.8333, 1.0, 0.1118], ["N", 0.6667, 0.1667, 0.1118], ["N", 0.8333, 0.5, 0.1118], ["N", 0.0, 0.8333, 0.1118], ["N", 1.0, 0.3333, 0.1118], ["Ga", 0.1667, 0.6667, 0.1493], ["Ga", 0.3333, 1.0, 0.1493], ["Ga", 0.1667, 0.1667, 0.1493], ["Ga", 0.3333, 0.5, 0.1493], ["Ga", 0.5, 0.8333, 0.1493], ["Ga", 0.5, 0.3333, 0.1493], ["Ga", 0.6667, 0.6667, 0.1493], ["Ga", 0.8333, 1.0, 0.1493], ["Ga", 0.6667, 0.1667, 0.1493], ["Ga", 0.8333, 0.5, 0.1493], ["Ga", 0.0, 0.8333, 0.1493], ["Ga", 1.0, 0.3333, 0.1493], ["N", 0.0, 0.5, 0.1616], ["N", 0.1667, 0.8333, 0.1616], ["N", 0.0, 0.0, 0.1616], ["N", 0.1667, 0.3333, 0.1616], ["N", 0.3333, 0.6667, 0.1616], ["N", 0.3333, 0.1667, 0.1616], ["N", 0.5, 0.5, 0.1616], ["N", 0.6667, 0.8333, 0.1616], ["N", 0.5, 0.0, 0.1616], ["N", 0.6667, 0.3333, 0.1616], ["N", 0.8333, 0.6667, 0.1616], ["N", 0.8333, 0.1667, 0.1616], ["Ga", 0.0, 0.5, 0.1991], ["Ga", 0.1667, 0.8333, 0.1991], ["Ga", 0.0, 0.0, 0.1991], ["Ga", 0.1667, 0.3333, 0.1991], ["Ga", 0.3333, 0.6667, 0.1991], ["Ga", 0.3333, 0.1667, 0.1991], ["Ga", 0.5, 0.5, 0.1991], ["Ga", 0.6667, 0.8333, 0.1991], ["Ga", 0.5, 0.0, 0.1991], ["Ga", 0.6667, 0.3333, 0.1991], ["Ga", 0.8333, 0.6667, 0.1991], ["Ga", 0.8333, 0.1667, 0.1991], ["N", 0.1667, 0.6667, 0.2113], ["N", 0.3333, 1.0, 0.2113], ["N", 0.1667, 0.1667, 0.2113], ["N", 0.3333, 0.5, 0.2113], ["N", 0.5, 0.8333, 0.2113], ["N", 0.5, 0.3333, 0.2113], ["N", 0.6667, 0.6667, 0.2113], ["N", 0.8333, 1.0, 0.2113], ["N", 0.6667, 0.1667, 0.2113], ["N", 0.8333, 0.5, 0.2113], ["N", 0.0, 0.8333, 0.2113], ["N", 1.0, 0.3333, 0.2113], ["H", 0.3333, 1.0, 0.2309], ["H", 0.1667, 0.1667, 0.2309], ["H", 0.3333, 0.5, 0.2309], ["H", 0.5, 0.8333, 0.2309], ["H", 0.6667, 0.6667, 0.2309], ["H", 0.6667, 0.1667, 0.2309], ["H", 0.8333, 0.5, 0.2309], ["H", 0.0, 0.8333, 0.2309], ["H", 1.0, 0.3333, 0.2309], ["Sr", 0.4393, 0.0984, 0.7775], ["O", 0.4853, 0.6879, 0.686], ["Sr", 0.6724, 0.0137, 0.9393], ["O", 0.5298, 0.9882, 0.6283], ["Sr", 0.107, 0.2415, 0.5893], ["Sr", 0.4425, 0.7876, 0.7719], ["O", 0.0002, 0.0478, 0.8512], ["O", 0.1327, 0.2652, 0.9646], ["Sr", 0.0635, 0.4593, 0.7386], ["O", 0.871, 0.1472, 0.5725], ["O", 0.8822, 0.4678, 0.9097], ["O", 0.1245, 0.2747, 0.8003], ["Sr", 0.6301, 0.8895, 0.6585], ["O", 0.8523, 0.9844, 0.6337], ["Mg", 0.5105, 0.5333, 0.832], ["O", 0.8613, 0.7921, 0.9182], ["O", 0.5148, 0.3312, 0.633], ["O", 0.6619, 0.3359, 0.6968], ["O", 0.5755, 0.1361, 0.9138], ["Sr", 0.3582, 0.3775, 0.9403], ["O", 0.6617, 0.1876, 0.7553], ["O", 0.6587, 0.6842, 0.8523], ["O", 0.8002, 0.6643, 0.6799], ["Sr", 0.0102, 0.1632, 0.6998], ["Sr", 0.0104, 0.3538, 0.9379], ["O", 0.0076, 0.3611, 0.8571], ["O", 0.3158, 0.9084, 0.7466], ["Sr", 0.2702, 0.2291, 0.6465], ["O", 0.9903, 0.7034, 0.8555], ["Sr", 0.7999, 0.9219, 0.8846], ["Sr", 0.5569, 0.4868, 0.6867], ["O", 0.459, 0.9261, 0.9657], ["Sr", 0.6977, 0.157, 0.5962], ["O", 0.6227, 0.8944, 0.736], ["Sr", 0.7899, 0.6063, 0.8857], ["Sr", 0.4022, 0.457, 0.7626], ["Sr", 0.6983, 0.4095, 0.7408], ["Sr", 0.3466, 0.0112, 0.9387], ["O", 0.9395, 0.1872, 0.7414], ["O", 0.7415, 0.8613, 0.9644], ["O", 0.8298, 0.323, 0.6314], ["O", 0.4162, 0.9925, 0.6859], ["O", 0.2152, 0.0149, 0.627], ["Sr", 0.1029, 0.7701, 0.7695], ["Sr", 0.569, 0.841, 0.8291], ["Mg", 0.5321, 0.7011, 0.7225], ["O", 0.7151, 0.9864, 0.7948], ["O", 0.24, 0.7907, 0.9141], ["Mg", 0.6838, 0.6761, 0.9427], ["O", 0.3382, 0.6094, 0.7402], ["O", 0.356, 0.3183, 0.5641], ["O", 0.5934, 0.7925, 0.5718], ["O", 0.0511, 0.922, 0.794], ["O", 0.6048, 0.5745, 0.7318], ["O", 0.1308, 0.9012, 0.966], ["Sr", 0.1236, 0.2657, 0.8787], ["Sr", 0.0071, 0.6909, 0.9381], ["Sr", 0.6007, 0.1964, 0.6573], ["Sr", 0.065, 0.8348, 0.5964], ["Sr", 0.2165, 0.5, 0.8215], ["O", 0.483, 0.025, 0.5727], ["Sr", 0.7369, 0.5016, 0.6105], ["O", 0.372, 0.054, 0.822], ["O", 0.1259, 0.4504, 0.5642], ["Sr", 0.7871, 0.242, 0.8834], ["O", 0.551, 0.8081, 0.9105], ["O", 0.4883, 0.5769, 0.966], ["Sr", 0.8132, 0.9053, 0.5902], ["O", 0.0851, 0.5567, 0.9653], ["O", 0.9772, 0.6651, 0.6319], ["Sr", 0.1075, 0.5937, 0.8808], ["Sr", 0.4586, 0.9239, 0.8843], ["O", 0.0513, 0.0169, 0.5723], ["Sr", 0.3467, 0.6902, 0.9404], ["Mg", 0.7506, 0.068, 0.7604], ["Sr", 0.8957, 0.5067, 0.6742], ["O", 0.6891, 0.0254, 0.8597], ["O", 0.4104, 0.2183, 0.9641], ["Sr", 0.6705, 0.3594, 0.9383], ["O", 0.9364, 0.5931, 0.7405], ["O", 0.662, 0.3355, 0.5756], ["Sr", 0.9742, 0.9971, 0.9447], ["O", 0.2366, 0.4656, 0.9117], ["O", 0.9125, 0.1306, 0.912], ["Sr", 0.8935, 0.1592, 0.8248], ["O", 0.5845, 0.5077, 0.9169], ["Sr", 0.4533, 0.591, 0.8857], ["O", 0.333, 0.2166, 0.7563], ["O", 0.0472, 0.9664, 0.701], ["Sr", 0.9008, 0.8213, 0.8294], ["O", 0.8311, 0.6885, 0.5768], ["O", 0.1932, 0.7713, 0.5709], ["Sr", 0.3074, 0.7696, 0.7107], ["Sr", 0.0805, 0.1155, 0.7676], ["Sr", 0.2156, 0.8204, 0.8316], ["Sr", 0.2624, 0.5116, 0.6675], ["Sr", 0.2272, 0.1581, 0.8261], ["O", 0.1066, 0.5386, 0.6945], ["Sr", 0.299, 0.0993, 0.7137], ["O", 0.3476, 0.3961, 0.8503], ["O", 0.2825, 0.6623, 0.6312], ["Sr", 0.4091, 0.8027, 0.5934], ["Sr", 0.9636, 0.8621, 0.657], ["Sr", 0.4156, 0.1769, 0.5946], ["Sr", 0.6378, 0.0959, 0.7125], ["Mg", 0.8998, 0.1888, 0.6437], ["O", 0.3404, 0.7164, 0.8554], ["O", 0.4664, 0.6013, 0.802], ["O", 0.2837, 0.2996, 0.6885], ["O", 0.7963, 0.1248, 0.6765], ["Sr", 0.0655, 0.5109, 0.6128], ["O", 0.1016, 0.3076, 0.6342], ["O", 0.2215, 0.6907, 0.796], ["Sr", 0.2955, 0.8717, 0.6474], ["O", 0.786, 0.5996, 0.9649], ["O", 0.8031, 0.225, 0.9658], ["Sr", 0.8588, 0.7528, 0.7216]]}, "definitions": "The barrier for holes is the channel's valence edge less the insulator's, and that for electrons is the insulator's conduction edge less the channel's. By our own rule, the glass's valence edge passes over one filled level for every 20 anions, which in oxides usually puts it 0.2 to 0.7 eV under the highest, and with nitrogen can put it further. Its conduction edge passes over up to as many empty levels that are spread over fewer than ten atoms.", "run_times": ["r²SCAN and HSE06 on the channel's crystal (4 atoms): 11 s on 16 vCPUs (Intel Xeon).", "melt, quench and vibrations of the glass with PET-MAD, 6 runs (102 atoms): 894 to 1,882 s each on 4 vCPUs (AMD EPYC, Intel Xeon).", "r²SCAN relaxation of the glass in the DFT code, 6 runs (102 atoms): 158 to 782 s each on 16 vCPUs (Intel Xeon).", "levels of the glass in the DFT code, once with HSE06 and twice with dielectric-dependent PBE0, 6 runs (102 atoms): 407 to 656 s each on 16 vCPUs (Intel Xeon).", "melt and quench of the insulator on the channel with PET-MAD, 10 runs (285 atoms): 1,253 to 2,667 s each on 16 vCPUs (AMD EPYC).", "r²SCAN relaxation of the stack in the DFT code, 10 runs (375 atoms): 675 to 1,711 s each on 16 vCPUs (Intel Xeon)."]}